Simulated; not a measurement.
{"formula": "HfTiAs", "space_group": "Pnma", "property": "magnetic ground state among collinear orders", "method": {"name": "r²SCAN", "program": "dft", "known_error": "On metals with no moment on V to Ni or in an f shell in our tests, it told rightly whether a magnet has a net moment or is an antiferromagnet in 4 of 7, gave moments to 7 of 18 that have no magnetic order, and made weak magnets' moments several times too large. Its competing phases and elements may have used any of our builds. Put on one zero, their energies agreed within 0.13 meV per atom in nine of ten, but about one magnetic run in fifty ended in another state."}, "notes": ["The moments are spins alone, and a site's is that within a sphere whose radius is about 0.4 of its atom's shortest bond.", "The values with spin–orbit coupling rest on a further run, with no atom moved and the spins started along c. All the others leave it out."], "caution": "Some of these results are doubtful; see the notes after them.", "values": {"magnetic_order": "antiferromagnetic", "kind_of_order_is_decided_in_this_method": false, "net_moment_μB_per_formula_unit": 0.0, "site_moments_μB": {"Ti": [0.26, -0.26]}, "with_spin_orbit": {"sizes_of_spin_moments_μB": {"Ti": 0.26}}, "without_it_on_the_same_k_points": {"sizes_of_spin_moments_μB": {"Ti": 0.24}}, "list_of_orders": [{"order": "the ground state's order (spins opposed in half of the Ti–Ti pairs at 2.74 Å, all at 4.69 Å and all at 6.19 Å)", "energy_meV_per_magnetic_atom": -0.2}, {"order": "spins opposed in half of the Ti–Ti pairs at 2.74 Å, half at 4.69 Å and half at 6.19 Å", "energy_meV_per_magnetic_atom": 0.0}, {"order": "parallel spins (0.2 μB on Ti)", "energy_meV_per_magnetic_atom": 0}, {"order": "no moments", "energy_meV_per_magnetic_atom": 0.1}]}, "structure": {"cell": {"a": 6.87, "b": 3.617, "c": 8.358}, "sites": [["Hf", "4c", 0.0432, 0.25, 0.165], ["Ti", "4c", 0.1324, 0.25, 0.5584], ["As", "4c", 0.2572, 0.25, 0.8579]], "relaxed_in": "r²SCAN", "starting_structure": "a calculated one from the Open Quantum Materials Database"}, "ground_state": {"method": "r²SCAN", "program": "dft", "energy_above_hull_meV_per_atom": 0}, "notes_on_the_results": {"notes": ["By their coarse meshes of k-points, the list's energies can be several meV off.", "The magnetic order is undecided, since the lowest states are too close to rank with confidence. The values are for one of them. Spins are opposed in half of the Ti–Ti pairs at 2.74 Å and in all at 3.62 Å. DFT often gives a metal weak moments that the real one lacks, so this one's may not be real.", "This is the lowest state found from 14 collinear starts. The list's distances and energies, per Ti, are from rougher runs with fewer k-points, on the structure relaxed from parallel spins. With the two compared states relaxed and with the full k-points, this state lies 1.3 meV per Ti below parallel spins. The list leaves out further states, from +0.2 up."]}}